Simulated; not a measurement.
{"series": "Cu adatoms on α-cristobalite SiO₂(101), with different endings", "what_changes": "the surface's ending", "about": "These values are gathered from the members' own records, and the series may have further members that aren't given here. A pair of members is compared in the methods that have both. The methods disagree on it if two put it in opposite orders, each by more than any stated margin, and it's otherwise too close to tell if one is within that margin. Signs are counted likewise. A percentage is null where the mean size is within the margin. Agreement between methods doesn't show that they're right.", "quantities": [{"quantity": "adsorption energy, in eV", "methods_and_checks": ["Plane-wave PAW in the DFT code. Sites and paths were searched on a learned potential that was corrected to each member's first method, and were converged in every semilocal one, while any hybrid's values are single points. An adsorption energy is from the clean slab and the free atom, and is negative where the atom binds. Against 26 measured adsorption energies of metal atoms, nearly all on metals, r²SCAN+rVV10's median error is 26% (0.53 eV; always guessing the measured median gives 15%), and it binds too strongly in 21. That misses our mark of 10%."], "members": [{"member": "α-cristobalite SiO₂(101) with 4.9 Si–CH₃ per nm²", "note": "Its own record lists a doubt. The search's lowest site opens no bond of the surface's caps. A separate start, with the atom inside one of the surface's bonds to H, ended with one C–H bond open, 0.02 eV higher in r²SCAN+rVV10. That is only a local minimum, and other such structures, which can be far lower, weren't sought.", "r²SCAN+rVV10": -0.486, "rev-vdW-DF2": -0.258, "PBEsol": -0.354, "HSE06+D3(BJ)": -0.229}, {"member": "α-cristobalite SiO₂(101) with 4.9 single silanols per nm²", "note": "Its own record lists a doubt, and the adatom is only metastable on the surface. The search's lowest site opens no bond of the surface's caps. A separate start, with the atom inside one of the surface's bonds to H, ended with one O–H bond open, 0.63 eV lower in r²SCAN+rVV10. So any barriers are those of a metastable adatom, and the barrier to that reaction wasn't calculated. Any adsorption energy in this series is that of the opened structure.", "r²SCAN+rVV10": -1.374, "rev-vdW-DF2": -0.83, "PBEsol": -1.055}], "agreement": {"margin": 0.02, "all methods": {"on_each_member's_sign": {"agree": 2, "disagree": 0}, "on_each_pair's_order": {"agree": 1, "disagree": 0}}, "rev-vdW-DF2 against r²SCAN+rVV10": {"on_each_member's_sign": {"agree": 2, "disagree": 0}, "on_each_pair's_order": {"agree": 1, "disagree": 0}, "mean_difference": 0.386, "mean_absolute_difference_as_percent_of_the_mean_size": 41.5, "mean_absolute_difference_in_changes_between_members_as_percent_of_their_mean_size": 35.6}, "PBEsol against r²SCAN+rVV10": {"on_each_member's_sign": {"agree": 2, "disagree": 0}, "on_each_pair's_order": {"agree": 1, "disagree": 0}, "mean_difference": 0.226, "mean_absolute_difference_as_percent_of_the_mean_size": 24.2, "mean_absolute_difference_in_changes_between_members_as_percent_of_their_mean_size": 21.1}}}]}